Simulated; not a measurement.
{"formula": "Ca2Co2RhIr2B4", "space_group": "Fmmm", "property": "Mössbauer parameters", "of": {"nucleus": "193Ir"}, "method": {"name": "r²SCAN", "program": "dft", "known_error": "These runs use's own PAW data, which differ from the ground state's."}, "notes": ["Spin–orbit coupling is left out, which can move the gradients at and beside Ir. In our tests it moved some heavy elements' by next to nothing, and Bi's in Bi₂Se₃ by over half.", "The remaining notes are on the crystal's structure and ground state.", "r²SCAN puts the magnetic metals Cr, Fe and Co too low in energy beside many of their compounds, so one that has been made can seem unstable, most of all where that element is among its competing phases."], "structure": {"cell": {"a": 5.371, "b": 9.786, "c": 10.927}, "sites": [["Ca", "8i", 0, 0, 0.3563], ["Co", "8e", 0.25, 0.25, 0], ["Rh", "4a", 0, 0, 0], ["Ir", "8f", 0.25, 0.25, 0.25], ["B", "16m", 0, 0.1678, 0.1233]], "relaxed_in": "r²SCAN", "starting_structure": "a calculated one from the Open Quantum Materials Database"}, "values": {"sites": {"Ir": {"isomer_shift_mm_per_s": 1.12, "quadrupole_splitting_mm_per_s": 6.09, "Vzz_1e21_V_per_m2": 38.6, "asymmetry": 0.38, "Vzz_axis": "along b"}}}, "ground_state": {"method": "r²SCAN", "program": "dft", "energy_above_hull_meV_per_atom": 56, "magnetic_order": "none"}, "notes_on_the_results": {"notes": ["The parameters are for atoms at rest. Velocities are for the γ ray of 73 keV. The splitting has the sign of eQVzz, for the ground level's tabulated quadrupole moment Q of +751 mb (Stone, IAEA, INDC(NDS)-0833, 2021).", "By Löwdin's projections in the DFT code, Ir's d orbitals hold 7.86 electrons, and dxy + dx²−y² − (dxz + dyz)/2 − dz² is −0.37, with z along the axis of Vzz. These counts move charge from anions to cations, so they compare only between sites with like neighbours, and to about 0.03 electron. A positive imbalance makes Vzz more positive, but uneven p orbitals, which aren't counted, often outweigh it.", "The isomer shift is against Ir metal, from the density at the nucleus by a straight line that is fitted to the measured shifts of 7 sites. So few sites make the known error itself unsure, and five of them are complex ions, which we calculated in salts of our own choice."]}, "run_times": {"this_property": ["r²SCAN single point with electric field gradients (11 atoms, 1,372 k-points): 1.7 min on 4 vCPUs (Intel Xeon).", "r²SCAN single point with electric field gradients on a coarser k-mesh as a check (11 atoms, 9×9×9 k-mesh): 26 s on 4 vCPUs (Intel Xeon).", "r²SCAN single point (11 atoms, 9×9×9 k-mesh): 9 s on 16 vCPUs (AMD EPYC).", "Together these used 11 vCPU-minutes."]}}